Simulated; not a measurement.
{"formula": "Cu4Au2Al", "space_group": "I4/mmm", "property": "relaxed structure and formation energy", "method": {"name": "r²SCAN", "program": "our DFT code", "known_error": "On alloys and other crystals with few anions or none in our tests, it missed measured formation enthalpies by 0.05 eV per atom and volumes by 1.5% on average. Its competing phases and elements may have used any of our builds. Put on one zero, their energies agreed within 0.13 meV per atom in nine of ten, but about one magnetic run in fifty ended in another state."}, "notes": ["A learned potential took the relaxation's first steps, and DFT finished it. No distortion of lower symmetry was looked for, except any that an order of spins or orbitals brings, so the crystal may be unstable against one.", "The values with spin–orbit coupling rest on a further run, with no atom moved. All the others leave it out. In our tests on six compounds, our DFT code and VASP differed by 0.01 eV per atom on average in the coupling's effect on the formation energy.", "The hull is built from a list of measured and predicted phases of these elements, in the same method. Most of those were relaxed by a learned potential and then loosely by DFT, which in a few left the potential's cell as it was.", "In our tests the cohesive energies of 22 transition metals missed by 0.4 eV per atom on average, and a compound carries its elements' errors in proportion.", "The states at the Fermi level are averaged over about 0.1 eV.", "The formation energy is relative to fcc Cu, fcc Au and fcc Al.", "Our list of phases has no other structure of this formula, so none was compared."], "values": {"formation_energy_eV_per_atom": -0.095, "energy_above_hull_meV_per_atom": 65, "cohesive_energy_eV_per_atom": 3.81, "band_gap_eV": 0.0, "states_at_fermi_level_per_eV_per_atom": 0.28, "unenhanced_sommerfeld_coefficient_mJ_per_K2_per_mol_of_atoms": 0.67, "density_g_per_cm3": 10.89, "volume_Å3_per_atom": 14.7, "magnetic_order": "none", "formation_energy_with_spin_orbit_eV_per_atom": -0.107, "band_gap_with_spin_orbit_eV": 0.0, "states_at_fermi_level_with_spin_orbit_per_eV_per_atom": 0.29, "dimensions_of_bonding": 3, "is_polar": false, "nearest_neighbours_Å": {"Au–Al": 2.59, "Cu–Cu": 2.59}, "neighbours": {"Cu": "4 Cu at 2.59 Å, 2 Al at 2.65 Å and 4 Au at 2.65 Å", "Au": "2 Al at 2.59 Å and 8 Cu at 2.65 Å", "Al": "4 Au at 2.59 Å and 8 Cu at 2.65 Å [cuboctahedron]"}, "shortest_distances_of_other_pairs_Å": {"Au–Au": 3.67}, "lowest_mixture_of_other_formulas": [{"formula": "Cu2AuAl", "space_group": "Pmmn", "share_of_atoms": 0.5, "formation_energy_eV_per_atom": -0.245, "structure_is_by_analogy": true}, {"formula": "Cu3Au", "space_group": "Pm-3m", "share_of_atoms": 0.357, "formation_energy_eV_per_atom": -0.041, "structure_is_from": "the Materials Project"}, {"formula": "Cu3Au4Al", "space_group": "I4/mmm", "share_of_atoms": 0.143, "formation_energy_eV_per_atom": -0.16, "structure_is_from": "Alexandria"}], "energy_above_that_mixture_meV_per_atom": 65}, "structure": {"cell": {"a": 5.189, "c": 7.642}, "sites": [["Cu", "8f", 0.25, 0.25, 0.25], ["Au", "4c", 0, 0.5, 0], ["Al", "2a", 0, 0, 0]], "relaxed_in": "r²SCAN", "before_relaxation": {"source": "a calculated one from the Alexandria database", "space_group": "I4/mmm", "cell": {"a": 5.273, "c": 7.679}, "sites": [["Cu", "8f", 0.25, 0.25, 0.25], ["Au", "4c", 0, 0.5, 0], ["Al", "2a", 0, 0, 0]]}}, "notes_on_the_results": {"notes": ["No lower state came from starting with parallel spins."]}, "run_times": {"relaxation_and_ground_state": ["The learned potential PET-MAD, first guess at the structure, which DFT may not use (7 atoms): 14 s on 4 vCPUs (Intel Xeon).", "Our DFT code, r²SCAN single point, 5 runs (7 atoms): from 8 s (5×5×5 k-mesh, spin-polarised) to 16 s (7×7×7 k-mesh, light settings) on 4 vCPUs (Intel Xeon), summing to 52 s.", "Our DFT code, r²SCAN relaxation (7 atoms, 7×7×7 k-mesh, 5 steps): 11 s on 4 vCPUs (Intel Xeon).", "Our DFT code, r²SCAN relaxation (7 atoms, 10×10×10 k-mesh, 5 steps): 7 s on 16 vCPUs (AMD EPYC).", "Our DFT code, r²SCAN single point with band energies (7 atoms, 432 k-points, bands at 200 k-points): 50 s on 4 vCPUs (Intel Xeon).", "Our DFT code, r²SCAN single point with density of states (7 atoms, 6×6×6 k-mesh, 12×12×12 k-mesh for the density of states): 9 s on 4 vCPUs (Intel Xeon).", "Our DFT code, r²SCAN+SOC single point with density of states (7 atoms, 6×6×6 k-mesh, 12×12×12 k-mesh for the density of states): 23 s on 16 vCPUs (Intel Xeon).", "Together these used 17 vCPU-minutes."]}}